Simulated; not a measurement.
{"formula": "K2PdSe10", "space_group": "Pbam", "property": "the paramagnet's gap, local moments and mass enhancement, from its d electrons' repulsion", "method": {"name": "DFT+DMFT, starting from the crystal as relaxed in r²SCAN+rVV10", "program": "w2dynamics 1.1.5; Quantum ESPRESSO 7.5; TRIQS 4.0.2", "settings": {"double_counting": "fixed", "kelvin": 600, "anion_u": true}, "run_in": "r²SCAN+DMFT at 600 K with a fixed double counting", "by_quantity": ["band gap: r²SCAN+DMFT at 600 K with a fixed double counting, paramagnetic"], "in_general": "Dynamical mean-field theory solves open d shells' density–density repulsion by quantum Monte Carlo, without magnetic order, spin–orbit coupling or correlations between atoms. It starts from DFT, with a fixed U lowering anions' p levels. U is from linear response (±0.5 eV), and J 70% of the atom's. Gaps are mostly within 1 eV of measurement (Fe₂O₃'s is nearly doubled), γ within about threefold. Some Mott insulators stay metallic. Its bands are r²SCAN's, or PBEsol's if that loop fails, lets a d count run away or loses a high spin. In our tests its gaps on r²SCAN's and PBEsol's bands differed by up to about 0.8 eV, either way. On r²SCAN's its γ was lower in 9 of 10 metals, typically by 15%, and so further below measurement in 8. On r²SCAN's bands over a third of the high-spin oxides of Mn, Fe and Co didn't settle, and so got no values. On PBEsol's, the fluoride MnF₂'s gap is 2 to 4 eV too narrow. Quantum ESPRESSO gives the bands and U. TRIQS gives the orbitals and lattice sums, and w2dynamics the Monte Carlo, which TRIQS repeats. Our own scripts run the loop, fit the self-energy, and derive gaps, masses and γ.", "caveats": ["A broad band may give none, though it holds many states. The gap is found from a self-energy that is continued from imaginary frequencies, so gaps that differ by under about 0.4 eV may differ only by noise.", "Hund's coupling, the double counting and the use of a U on anions were chosen here to suit measured gaps, masses and heat capacities, perhaps including this crystal's."]}, "notes": ["DFT+DMFT of the paramagnet at 600 K, by w2dynamics and TRIQS on Quantum ESPRESSO's r²SCAN bands without spin (with a GGA's pseudopotentials). The p levels are lowered by a fixed U, from linear response in other compounds: 3 eV on Se. The d shells have U from linear response in PBEsol and J at 70% of the free atom's: 5.4 and 0.70 eV for Pd. The double counting is fixed at the bands' own d counts, which holds the shells near those, in place of the density's feedback."], "values": {"paramagnet's_state_by_DMFT_(insulator_semimetal_bad_metal_damped_metal_or_Fermi_liquid)": "insulator", "paramagnet's_gap_by_DMFT_in_eV": 1.7, "magnetic_ions'_share_of_the_states_at_the_poorer_edge_of_the_gap_by_DMFT_taken_as_0_if_there_is_no_gap_or_a_wide_band_sets_it_in_%": 0, "mass_enhancement_by_DMFT": null, "electronic_heat_capacity_coefficient_γ_by_DMFT_per_formula_unit_in_mJ/(mol_K²)": null, "paramagnet's_largest_lasting_local_moment_along_one_axis_by_DMFT_in_μB": 0, "largest_instantaneous_local_moment_along_one_axis_by_DMFT_in_μB": 0.8}, "structure": {"cell": {"a": 8.32, "b": 16.477, "c": 10.994}, "sites": [["K", "4g", 0.2234, 0.1222, 0], ["K", "4h", 0.2428, 0.387, 0.5], ["Pd", "4e", 0, 0, 0.2513], ["Se", "4g", 0.1443, 0.409, 0], ["Se", "4h", 0.1758, 0.1779, 0.5], ["Se", "8i", 0.0337, 0.8535, 0.2315], ["Se", "8i", 0.1539, 0.6516, 0.3318], ["Se", "8i", 0.2011, 0.3238, 0.1673], ["Se", "8i", 0.2085, 0.5167, 0.2701]], "relaxed_in": "r²SCAN+rVV10", "starting_structure": "a measured one from the Crystallography Open Database"}, "notes_on_the_results": {"notes": ["The paramagnet is an insulator, with a gap of 1.7 eV, where the bands have a gap of 1.6 eV. In their nearest 0.5 eV, the main bodies of states are 15% Pd d on the filled side and 21% Pd d on the empty one.", "Pd's d shell holds 9.23 electrons with its share of the bonds (9.14 in the bands), and that number fluctuates by ±0.64. Electrons in each orbital, lowest level first (x and y lie about along the site's four shortest bonds): dxy 1.94; dxz 1.99; dyz 1.99; dz² 1.98; dx²−y² 1.33.", "Pd's moment is 0.80 μB at any instant, as a root mean square along one axis, and 0.00 μB of that lasts rather than being screened. Its d states peak at about −3.2, −2.0 and +1.1 eV from the middle of the gap. Peaks that lie over 1 eV away are rough, and may merge. A broad band may give none, though it holds many states. The gap is found from a self-energy that is continued from imaginary frequencies, so gaps that differ by under about 0.4 eV may differ only by noise."]}, "run_times": {"this_calculation": ["Quantum ESPRESSO, DFPT@PBEsol linear-response Hubbard U with its ground state (52 atoms, 1 perturbed atom, coarse k- and q-meshes): 42 min on 16 vCPUs (AMD EPYC)."]}}